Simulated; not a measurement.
{"material": "K₀.₅Ag₀.₅NbO₃/CaHfO₃ on SrTiO₃(001)", "family": "junctions of perovskite oxides", "design": {"substrate": "SrTiO3", "face": "001", "first": "K0.5Ag0.5NbO3", "second": "CaHfO3"}, "junction": "K₀.₅Ag₀.₅NbO₃/CaHfO₃ on SrTiO₃(001)", "structure": "perovskite", "substrate": "SrTiO₃", "face": "(001)", "method": {"program": "dft", "version": "0.2.0 for most permittivities and relaxations of superlattices", "settings": "PAW at 520 eV. Each layer is relaxed in r²SCAN as a strained bulk crystal. Its band edges are those of a dielectric-dependent hybrid, which is PBE0 with its share of exact exchange set once to the inverse of the layer's electronic permittivity in r²SCAN. r²SCAN adds the shifts from a finer k-mesh and from spin–orbit coupling. The potentials at the atoms of an r²SCAN superlattice line up the two layers, whose middles are held while the interfaces relax, and the barriers are the mean of its two interfaces'."}, "check_against_measurements": {"summary": "The barrier for holes was compared with five measured junctions (Schafranek et al., 2011; Treske et al., 2015; Baniecki et al., 2017; Kim et al., 2019; Hoffmann et al., 2026), which are too few for a verdict. Two of the five are photoemission values that their authors think 0.3 and 0.4 eV too small, and two more junctions were left out since laboratories disagree. Its mean error was 0.58 eV in a value, more than the measured values' mean size of 0.34 eV, and 0.43 eV in a change between two junctions, which beats predicting no change (0.73 eV) only through one of the five. Two barriers calculated as 1.1 eV were measured as 0.16 and 0.30 eV, and one calculated as −0.54 eV as 0.15 eV. HSE06, which hadn't been chosen beforehand, did better on the same five, with 0.37 eV in a value and 0.16 eV in a change. The barrier for electrons did worse than predicting no change, with a mean error of 1.2 eV on six junctions, whose values were derived from valence offsets and gaps, or from tunnelling fits that their authors call underestimates (Kim et al., 2017 and 2019; Cho et al., 2021). Alloys and the gaps are unchecked.", "properties": {"barrier for holes": {"bar": "missed, with too few cases, an error in a change of 0.43 eV, against a bar of 0.35 and 0.73 for predicting no change, and an error in a value of 0.58 eV, against a bar of 0.17", "least_change_taken_as_resolved": "0.75 eV"}}, "failed": {"barrier for electrons": "an error in a change of 0.83 eV, against a bar of 0.13 and 0.27 for predicting no change"}}, "warnings": "An alloy is one small ordered cell, the interfaces are undoped, and the atoms don't vibrate. Whether a layer could be grown, or would relax its strain, separate or take another structure, is untested. Each bulk layer keeps a centre of inversion, so a ferroelectric is calculated unpolarised. The superlattice's free planes can polarise. In five junctions with a titanate, barring their moves in the plane changed the r²SCAN line-up by up to 0.05 eV. Relaxed in the DFT code's r²SCAN, eleven alloys' lattice constants lay from 0.1% below to 0.8% above the interpolated ones, so an alloy's strains can be out by that much. Two B cations in equal amounts are in rock-salt order, whose gap may be far from a random alloy's. The layers share an AO plane at one interface and a BO₂ plane at the other, and the barriers are the mean of the two. Those planes leave no charge even where the cations' valences differ, so any electron gas is left out.", "definitions": "The barrier for electrons is the second layer's conduction edge less the first's, and that for holes is the first's valence edge less the second's. Of the four methods, the last is the result, and the only one that the check against measurements speaks of. The substrate only sets the lattice in the plane. Strain is positive under tension, against a lattice that in an alloy is interpolated linearly between calculated ones.", "barriers_from_the_first_layer_into_the_second_eV": {"r²SCAN": {"electrons": 2.976, "holes": 0.263}, "HSE06": {"electrons": 3.175, "holes": 0.208}, "dielectric-dependent hybrid": {"electrons": 3.395, "holes": 0.734}, "that hybrid with spin–orbit coupling": {"electrons": 3.371, "holes": 0.752}}, "calculated_alignment": "straddling (type I)", "layers": [{"material": "K₀.₅Ag₀.₅NbO₃", "is_an_ordered_model_of_an_alloy": true, "strains_along_the_cell_vectors_in_the_plane_percent": [-1.41, -1.41], "principal_strains_in_the_plane_percent": [-1.41, -1.41], "strain_along_the_growth_percent": 0.94, "mean_bonds_A": {"Nb–O": 1.982}, "mean_B_O_B_angles_degrees": {"in the plane": 165.8, "across the plane": 168.6}, "electronic_permittivity_r2scan": 6.3, "share_of_exact_exchange": 0.159, "orbitals_of_the_edges_r2scan": {"valence": {"O 2p": 0.47, "Ag 4d": 0.529}, "conduction": {"Nb 4d": 1.0}}, "gap_eV": {"r²SCAN": 1.689, "HSE06": 2.682, "dielectric-dependent hybrid": 2.632, "that hybrid with spin–orbit coupling": 2.588}, "structure_before_relaxing_A": {"symbols": ["O", "O", "O", "O", "O", "O", "O", "O", "O", "O", "O", "O", "Nb", "Nb", "Nb", "Nb", "K", "Ag", "K", "Ag"], "cell": [[5.524, 0.0, 0.0], [0.0, 5.524, 0.0], [0.0, 0.0, 7.991801]], "positions": [[1.2429, 1.5191, -0.199791], [4.0049, 1.2429, 0.199791], [1.5191, 4.2811, -0.199791], [4.2811, 4.0049, 0.199791], [0.276206, 0.0, 1.99795], [2.485794, 2.762, 1.99795], [1.2429, 1.5191, 4.195691], [4.0049, 1.2429, 3.796109], [1.5191, 4.2811, 4.195691], [4.2811, 4.0049, 3.796109], [-0.276206, 0.0, 5.99385], [3.038206, 2.762, 5.99385], [0.0, 0.0, 0.0], [2.762, 2.762, 0.0], [0.0, 0.0, 3.9959], [2.762, 2.762, 3.9959], [2.762, 0.0, 1.99795], [0.0, 2.762, 1.99795], [2.762, 0.0, 5.99385], [0.0, 2.762, 5.99385]]}, "structure_after_relaxing_A": {"symbols": ["O", "O", "O", "O", "O", "O", "O", "O", "O", "O", "O", "O", "Nb", "Nb", "Nb", "Nb", "K", "Ag", "K", "Ag"], "cell": [[5.524, 0.0, 0.0], [0.0, 5.524, 0.0], [0.0, 0.0, 7.998595]], "positions": [[1.240899, 1.521101, 7.789851], [4.001906, 1.239904, -8e-06], [1.522094, 4.284096, 7.998603], [4.283101, 4.002899, 0.208744], [0.102548, 0.170794, 1.999649], [2.591275, 2.6594, 1.999649], [1.240899, 1.521101, 4.208041], [4.001906, 1.239904, 3.999306], [1.522094, 4.284096, 3.999289], [4.283101, 4.002899, 3.790554], [5.421452, -0.170794, 5.998946], [2.932725, 2.8646, 5.998946], [-0.0, -0.0, 0.0], [2.762, 2.762, 0.0], [-0.0, -0.0, 3.999297], [2.762, 2.762, 3.999297], [2.789783, -0.027762, 1.999649], [0.019536, 2.742438, 1.999649], [2.734217, 0.027762, 5.998946], [-0.019536, 2.781562, 5.998946]]}}, {"material": "CaHfO₃", "is_an_ordered_model_of_an_alloy": false, "strains_along_the_cell_vectors_in_the_plane_percent": [-2.07, -2.07], "principal_strains_in_the_plane_percent": [-2.07, -2.07], "strain_along_the_growth_percent": 1.29, "mean_bonds_A": {"Hf–O": 2.067}, "mean_B_O_B_angles_degrees": {"in the plane": 144.8, "across the plane": 147.7}, "electronic_permittivity_r2scan": 4.1, "share_of_exact_exchange": 0.244, "orbitals_of_the_edges_r2scan": {"valence": {"O 2p": 0.979, "Hf 5p": 0.008, "Hf 4f": 0.01}, "conduction": {"O 2p": 0.039, "Hf 5d": 0.961}}, "gap_eV": {"r²SCAN": 4.928, "HSE06": 6.066, "dielectric-dependent hybrid": 6.76, "that hybrid with spin–orbit coupling": 6.712}, "structure_before_relaxing_A": {"symbols": ["O", "O", "O", "O", "O", "O", "O", "O", "O", "O", "O", "O", "Hf", "Hf", "Hf", "Hf", "Ca", "Ca", "Ca", "Ca"], "cell": [[5.524, 0.0, 0.0], [0.0, 5.524, 0.0], [0.0, 0.0, 8.077948]], "positions": [[1.2429, 1.5191, -0.201963], [4.0049, 1.2429, 0.201963], [1.5191, 4.2811, -0.201963], [4.2811, 4.0049, 0.201963], [0.27618, 0.0, 2.019487], [2.48582, 2.762, 2.019487], [1.2429, 1.5191, 4.240937], [4.0049, 1.2429, 3.837011], [1.5191, 4.2811, 4.240937], [4.2811, 4.0049, 3.837011], [-0.27618, 0.0, 6.058461], [3.03818, 2.762, 6.058461], [0.0, 0.0, 0.0], [2.762, 2.762, 0.0], [0.0, 0.0, 4.038974], [2.762, 2.762, 4.038974], [2.762, 0.0, 2.019487], [0.0, 2.762, 2.019487], [2.762, 0.0, 6.058461], [0.0, 2.762, 6.058461]]}, "structure_after_relaxing_A": {"symbols": ["O", "O", "O", "O", "O", "O", "O", "O", "O", "O", "O", "O", "Hf", "Hf", "Hf", "Hf", "Ca", "Ca", "Ca", "Ca"], "cell": [[5.524, 0.0, 0.0], [0.0, 5.524, 0.0], [0.0, 0.0, 8.079605]], "positions": [[1.069618, 1.689162, 7.64146], [3.831618, 1.072838, 0.438145], [1.692382, 4.451162, 7.64146], [4.454382, 3.834838, 0.438145], [0.550445, 0.196081, 2.019901], [2.211555, 2.958081, 2.019901], [1.069618, 1.689162, 4.477948], [3.831618, 1.072838, 3.601658], [1.692382, 4.451162, 4.477948], [4.454382, 3.834838, 3.601658], [4.973555, -0.196081, 6.059704], [3.312445, 2.565919, 6.059704], [-0.0, -0.0, -0.0], [2.762, 2.762, -0.0], [0.0, -0.0, 4.039803], [2.762, 2.762, 4.039803], [2.818303, -0.25566, 2.019901], [-0.056303, 2.50634, 2.019901], [2.705697, 0.25566, 6.059704], [0.056303, 3.01766, 6.059704]]}}], "superlattice": {"thicknesses_A": {"CaHfO₃": 22.2, "K₀.₅Ag₀.₅NbO₃": 26.0}, "atoms_held": [1, 3, 6, 8, 11, 14, 17, 20, 23, 26, 29, 31, 34, 36, 39, 42, 45, 48, 51, 53, 56, 59, 63, 66, 70, 73, 76, 79, 82, 85, 89, 92, 95, 98, 102, 105, 108, 111, 115, 118], "structure_before_relaxing_A": {"symbols": ["O", "O", "O", "O", "O", "O", "O", "O", "O", "O", "O", "O", "O", "O", "O", "O", "O", "O", "O", "O", "O", "O", "O", "O", "O", "O", "O", "O", "O", "O", "O", "O", "O", "Hf", "Hf", "Hf", "Hf", "Hf", "Hf", "Hf", "Hf", "Hf", "Hf", "Hf", "Ca", "Ca", "Ca", "Ca", "Ca", "Ca", "Ca", "Ca", "Ca", "Ca", "Ca", "O", "O", "O", "O", "O", "O", "O", "O", "O", "O", "O", "O", "O", "O", "O", "O", "O", "O", "O", "O", "O", "O", "O", "O", "O", "O", "O", "O", "O", "O", "O", "O", "O", "O", "O", "O", "O", "O", "O", "Nb", "Nb", "Nb", "Nb", "Nb", "Nb", "Nb", "Nb", "Nb", "Nb", "Nb", "Nb", "Nb", "K", "K", "K", "Ag", "Ag", "Ag", "K", "K", "K", "K", "Ag", "Ag", "Ag"], "cell": [[5.524, 0.0, 0.0], [0.0, 5.524, 0.0], [0.0, 0.0, 48.214348]], "positions": [[1.069618, 1.689162, 47.776202], [1.069618, 1.689162, 7.64146], [1.069618, 1.689162, 15.721065], [3.831618, 1.072838, 8.51775], [3.831618, 1.072838, 16.597355], [1.692382, 4.451162, 47.776202], [1.692382, 4.451162, 7.64146], [1.692382, 4.451162, 15.721065], [4.454382, 3.834838, 8.51775], [4.454382, 3.834838, 16.597355], [0.550445, 0.196081, 2.019901], [0.550445, 0.196081, 10.099506], [0.550445, 0.196081, 18.179111], [2.211555, 2.958081, 2.019901], [2.211555, 2.958081, 10.099506], [2.211555, 2.958081, 18.179111], [1.069618, 1.689162, 4.477948], [1.069618, 1.689162, 12.557553], [1.069618, 1.689162, 20.637158], [3.831618, 1.072838, 3.601658], [3.831618, 1.072838, 11.681263], [3.831618, 1.072838, 19.760868], [1.692382, 4.451162, 4.477948], [1.692382, 4.451162, 12.557553], [1.692382, 4.451162, 20.637158], [4.454382, 3.834838, 3.601658], [4.454382, 3.834838, 11.681263], [4.454382, 3.834838, 19.760868], [4.973555, 5.327919, 6.059704], [4.973555, 5.327919, 14.139309], [3.312445, 2.565919, 6.059704], [3.312445, 2.565919, 14.139309], [3.312445, 2.565919, 22.218914], [0.0, 0.0, -0.0], [0.0, 0.0, 8.079605], [0.0, 0.0, 16.15921], [2.762, 2.762, 8.079605], [2.762, 2.762, 16.15921], [0.0, 0.0, 4.039803], [0.0, 0.0, 12.119408], [0.0, 0.0, 20.199013], [2.762, 2.762, 4.039803], [2.762, 2.762, 12.119408], [2.762, 2.762, 20.199013], [2.818303, 5.26834, 2.019901], [2.818303, 5.26834, 10.099506], [2.818303, 5.26834, 18.179111], [5.467697, 2.50634, 2.019901], [5.467697, 2.50634, 10.099506], [5.467697, 2.50634, 18.179111], [2.705697, 0.25566, 6.059704], [2.705697, 0.25566, 14.139309], [0.056303, 3.01766, 6.059704], [0.056303, 3.01766, 14.139309], [0.056303, 3.01766, 22.218914], [1.240899, 1.521101, 24.009819], [1.240899, 1.521101, 32.008414], [1.240899, 1.521101, 40.007009], [4.001906, 1.239904, 24.218555], [4.001906, 1.239904, 32.21715], [4.001906, 1.239904, 40.215745], [4.001906, 1.239904, 48.21434], [1.522094, 4.284096, 24.218571], [1.522094, 4.284096, 32.217166], [1.522094, 4.284096, 40.215761], [4.283101, 4.002899, 24.427307], [4.283101, 4.002899, 32.425902], [4.283101, 4.002899, 40.424497], [4.283101, 4.002899, 0.208744], [0.102548, 0.170794, 26.218212], [0.102548, 0.170794, 34.216807], [0.102548, 0.170794, 42.215402], [2.591275, 2.6594, 26.218212], [2.591275, 2.6594, 34.216807], [2.591275, 2.6594, 42.215402], [1.240899, 1.521101, 28.426604], [1.240899, 1.521101, 36.425199], [1.240899, 1.521101, 44.423794], [4.001906, 1.239904, 28.217869], [4.001906, 1.239904, 36.216464], [4.001906, 1.239904, 44.215059], [1.522094, 4.284096, 28.217852], [1.522094, 4.284096, 36.216447], [1.522094, 4.284096, 44.215042], [4.283101, 4.002899, 28.009117], [4.283101, 4.002899, 36.007712], [4.283101, 4.002899, 44.006307], [5.421452, 5.353206, 22.218914], [5.421452, 5.353206, 30.217509], [5.421452, 5.353206, 38.216104], [5.421452, 5.353206, 46.214699], [2.932725, 2.8646, 30.217509], [2.932725, 2.8646, 38.216104], [2.932725, 2.8646, 46.214699], [-0.0, 0.0, 24.218563], [-0.0, 0.0, 32.217158], [-0.0, 0.0, 40.215753], [2.762, 2.762, 24.218563], [2.762, 2.762, 32.217158], [2.762, 2.762, 40.215753], [2.762, 2.762, 0.0], [-0.0, 0.0, 28.21786], [-0.0, 0.0, 36.216455], [-0.0, 0.0, 44.21505], [2.762, 2.762, 28.21786], [2.762, 2.762, 36.216455], [2.762, 2.762, 44.21505], [2.789783, 5.496238, 26.218212], [2.789783, 5.496238, 34.216807], [2.789783, 5.496238, 42.215402], [0.019536, 2.742438, 26.218212], [0.019536, 2.742438, 34.216807], [0.019536, 2.742438, 42.215402], [2.734217, 0.027762, 22.218914], [2.734217, 0.027762, 30.217509], [2.734217, 0.027762, 38.216104], [2.734217, 0.027762, 46.214699], [5.504464, 2.781562, 30.217509], [5.504464, 2.781562, 38.216104], [5.504464, 2.781562, 46.214699]]}, "structure_after_relaxing_A": {"symbols": ["O", "O", "O", "O", "O", "O", "O", "O", "O", "O", "O", "O", "O", "O", "O", "O", "O", "O", "O", "O", "O", "O", "O", "O", "O", "O", "O", "O", "O", "O", "O", "O", "O", "Hf", "Hf", "Hf", "Hf", "Hf", "Hf", "Hf", "Hf", "Hf", "Hf", "Hf", "Ca", "Ca", "Ca", "Ca", "Ca", "Ca", "Ca", "Ca", "Ca", "Ca", "Ca", "O", "O", "O", "O", "O", "O", "O", "O", "O", "O", "O", "O", "O", "O", "O", "O", "O", "O", "O", "O", "O", "O", "O", "O", "O", "O", "O", "O", "O", "O", "O", "O", "O", "O", "O", "O", "O", "O", "O", "Nb", "Nb", "Nb", "Nb", "Nb", "Nb", "Nb", "Nb", "Nb", "Nb", "Nb", "Nb", "Nb", "K", "K", "K", "Ag", "Ag", "Ag", "K", "K", "K", "K", "Ag", "Ag", "Ag"], "cell": [[5.524, 0.0, 0.0], [0.0, 5.524, 0.0], [0.0, 0.0, 48.214348]], "positions": [[1.079815, 1.764298, 47.985004], [1.069618, 1.689162, 7.64146], [1.067815, 1.683626, 15.697026], [3.831618, 1.072838, 8.51775], [3.800859, 1.051773, 16.562145], [1.715858, 4.456747, 48.201212], [1.692382, 4.451162, 7.64146], [1.677315, 4.445753, 15.728328], [4.454382, 3.834838, 8.51775], [4.448513, 3.835325, 16.619958], [0.472888, 0.225973, 2.041072], [0.550445, 0.196081, 10.099506], [0.516094, 0.241331, 18.162391], [2.269286, 2.866802, 2.016095], [2.211555, 2.958081, 10.099506], [2.231021, 2.900028, 18.160529], [1.062971, 1.683448, 4.490953], [1.069618, 1.689162, 12.557553], [0.977702, 1.777204, 20.627361], [3.78699, 1.033009, 3.649867], [3.831618, 1.072838, 11.681263], [3.853586, 1.1191, 19.734231], [1.68468, 4.44711, 4.440284], [1.692382, 4.451162, 12.557553], [1.692351, 4.473282, 20.31174], [4.466632, 3.809735, 3.615224], [4.454382, 3.834838, 11.681263], [4.429938, 3.859904, 19.905268], [4.966469, 5.319963, 6.068298], [4.973555, 5.327919, 14.139309], [3.310873, 2.567164, 6.062893], [3.312445, 2.565919, 14.139309], [3.137902, 2.814253, 22.302123], [-0.002539, -0.017868, 0.037445], [0.0, 0.0, 8.079605], [-0.016862, 0.013446, 16.147613], [2.762, 2.762, 8.079605], [2.759509, 2.75834, 16.147775], [-0.025713, 0.00629, 4.060273], [0.0, 0.0, 12.119408], [0.026364, 0.021853, 20.153594], [2.766878, 2.753991, 4.050754], [2.762, 2.762, 12.119408], [2.707951, 2.744966, 20.165151], [2.769798, 5.282706, 2.015479], [2.818303, 5.26834, 10.099506], [2.784593, 5.268698, 18.18967], [5.475438, 2.546104, 1.986016], [5.467697, 2.50634, 10.099506], [5.445911, 2.551184, 18.235847], [2.695671, 0.253163, 6.0461], [2.705697, 0.25566, 14.139309], [0.053545, 3.015905, 6.063942], [0.056303, 3.01766, 14.139309], [-0.014292, 2.992373, 22.259514], [1.195123, 1.586851, 23.937947], [1.240899, 1.521101, 32.008414], [1.217648, 1.563472, 39.995117], [3.962559, 1.175686, 24.294639], [4.001906, 1.239904, 32.21715], [4.00407, 1.273822, 40.224239], [3.861171, 1.229934, 48.62003], [1.556061, 4.27896, 24.129896], [1.522094, 4.284096, 32.217166], [1.546918, 4.321599, 40.213143], [4.397214, 3.906401, 24.476777], [4.283101, 4.002899, 32.425902], [4.265465, 4.029939, 40.426127], [4.304903, 3.948093, 0.485186], [0.155409, 0.166108, 26.236041], [0.102548, 0.170794, 34.216807], [0.123246, 0.175696, 42.199231], [2.560613, 2.669214, 26.235191], [2.591275, 2.6594, 34.216807], [2.572781, 2.67088, 42.223227], [1.225326, 1.549409, 28.457548], [1.240899, 1.521101, 36.425199], [1.272786, 1.506524, 44.435165], [4.016622, 1.265493, 28.207389], [4.001906, 1.239904, 36.216464], [3.994916, 1.220307, 44.187342], [1.547043, 4.313741, 28.243811], [1.522094, 4.284096, 36.216447], [1.541998, 4.268172, 44.257271], [4.271078, 4.030817, 28.020445], [4.283101, 4.002899, 36.007712], [4.321928, 3.975409, 43.961152], [5.330961, 5.32697, 22.315019], [5.42043, 5.361645, 30.222401], [5.421452, 5.353206, 38.216104], [5.367494, 5.341181, 46.171912], [2.942336, 2.86197, 30.224473], [2.932725, 2.8646, 38.216104], [3.042934, 2.844162, 46.256667], [0.001174, 0.120916, 24.227543], [0.0, 0.0, 32.217158], [0.013359, -0.080145, 40.249589], [2.814347, 2.854799, 24.233583], [2.762, 2.762, 32.217158], [2.749825, 2.693433, 40.181523], [2.710701, 2.778955, -0.01477], [0.025906, -0.086407, 28.225373], [0.0, 0.0, 36.216455], [-0.000523, 0.095814, 44.261324], [2.758433, 2.681574, 28.231974], [2.762, 2.762, 36.216455], [2.792274, 2.848794, 44.161972], [2.804736, 5.477605, 26.245551], [2.789783, 5.496238, 34.216807], [2.79414, 5.504523, 42.215342], [0.047541, 2.734491, 26.282874], [0.019536, 2.742438, 34.216807], [0.023483, 2.732653, 42.204438], [2.743761, 0.127641, 22.206435], [2.748323, 0.013053, 30.229042], [2.734217, 0.027762, 38.216104], [2.736993, 0.098937, 46.206592], [5.49046, 2.761004, 30.239792], [5.504464, 2.781562, 38.216104], [5.497612, 2.841049, 46.203228]]}}, "run_times": ["r²SCAN relaxation of a strained layer in the DFT code, 4 runs (20 atoms): 23 to 51 s each on 16 vCPUs (AMD EPYC, Intel Xeon).", "r²SCAN bands and permittivity of a strained layer in the DFT code, 2 runs (20 atoms): 45 to 65 s each on 16 vCPUs (AMD EPYC).", "r²SCAN, HSE06, dielectric-dependent hybrid and spin–orbit levels of a strained layer in the DFT code, 2 runs (20 atoms): 90 to 189 s each on 16 vCPUs (AMD EPYC).", "r²SCAN relaxation of the superlattice (120 atoms): 501 s on 16 vCPUs (Intel Xeon)."]}